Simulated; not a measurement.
{"property": "capture of carriers at a defect's level", "host": "wurtzite AlN", "formula": "AlN", "space_group": "P6_3mc", "defect": "Hf on a site of Al", "symbol": "Hf_Al", "level": "(+1/0)", "series": ["Capture at the levels of Hf_Al in wurtzite AlN", "Capture at the (+1/0) level of Hf_Al in wurtzite AlN, alone and with a neighbouring defect", "Capture at the (+1/0) level of defects on a site of Al in wurtzite AlN", "Capture at the (+1/0) level of Hf on a cation's site, in several hosts"], "method": "Every value is calculated by DFT, and not measured, in our plane-wave PAW DFT code. Each is under its method's name: the screened hybrid HSE06; DD-r²SCAN, which is r²SCAN with a share of 1/ε∞ = 0.236 of unscreened exact exchange; the middle-range hybrid HISS; or plain r²SCAN, whose gap is too narrow. The cell has 160 sites, on r²SCAN's lattice, with one mean-value k-point and smooth cutoffs centred on 480 eV (HSE06 and HISS) and 510 eV (DD-r²SCAN and r²SCAN). Each charge's start came from a search of many sites, shapes and spins in r²SCAN and HSE06, on an earlier build. HSE06 relaxed those starts. To find two states that a downhill path joins, one charge's structure is then given the other charge and relaxed. Each method relaxed both states at those spins, and followed each along the line through the minima, with closed shells kept unpolarised. Lower electronic states were searched for at both minima's structures, and not at the other points. The points take a looser SCF tolerance than the default, which moved a test's energy by under 0.2 meV. Where the carrier leaves its orbital on the defect, the difference of the two curves is extended as a straight line. Levels have Kumagai and Oba's correction (Phys. Rev. B 89, 195205), and count from that method's own band edges. The ions beyond the cell are added, as a second vibration that a point charge displaces, to the relaxation energies, Huang–Rhys factors, light, barriers and cross-sections. Cross-sections follow Alkauskas, Yan and Van de Walle (Phys. Rev. B 90, 075202), on each method's anharmonic curves. All take HSE06's electron–phonon coupling with the bands within 26 meV of the edge, uncorrected for the cell's charge, and a point charge's Sommerfeld factor at HSE06's harmonic mean mass. That analysis is by our own code. There is no spin–orbit coupling, dispersion term, vibrational entropy or narrowing of the gap by vibrations.", "lab_check": {"result": "This kind missed most of the marks that were set before it was compared with measurements. Only its levels passed. The figures are HSE06's, mostly for Si, Ge and GaN, and no gate oxide or silicon nitride was checked.", "levels": "Passed in HSE06 and DD-r²SCAN, and missed in the other two. 55 of 57 were found, and missed by 0.13 eV on average (10% of the gap), and by up to 0.67. DD-r²SCAN's missed by 0.13, HISS's by 0.18 and r²SCAN's by 0.28. Differences within a host missed by 0.14 eV, which is 90% of their mean size, though those over 0.2 eV had the right sign in 93% of pairs. The only three in oxides (Ga₂O₃ and ZnO) were all about 0.4 eV too shallow (34 to 71% of their depth). HSE06's gaps of GaN and AlN are 8% too narrow, and the other hybrids' 5 to 16% too wide. Oxides' gaps may be further off.", "relaxation_energies": "Missed. 20 were too large by 0.17 eV on average (53% of the measured mean), as an offset and not a factor, and the other hybrids' were larger still. In GaN about 0.07 eV of that comes from how the measured ones are defined. Changes within a host were good to 28%, and those over 0.1 eV had the right sign in 96% of pairs. Ten phonon energies were 37% too low, largely as they leave out the ions beyond the cell.", "light": "Missed. All 16 energies were too low, by 0.45 eV on average (17%; DD-r²SCAN's missed by 12% and HISS's by 11%) and by up to 1.3 in ZnO, though changes over 0.2 eV within a host all had the right sign. Ten widths in GaN were within 11% on average, but their order was unreliable.", "cross_sections": "Missed badly. 30 of 44 got a value. The 16 that release under three times their relaxation energy were off by a median factor of 10, and by up to 10⁵. The other 14 were off by a median factor of about 6,000, and by up to 10¹⁰ or more, nearly all too low, as were all 7 at attractive centres.", "barriers": "Missed. The cross-sections' own had a value for only 11, which missed by 0.02 eV on average, or as much as their size. Of the 16 classical barriers on the curves, 8 were under 0.1 eV, and the rest were 0.12 to 2.3 eV. So a high barrier or a small cross-section here doesn't show that the real capture is slow."}, "known_error": "A random sample, of 69 levels of 25 defects, was repeated in HSE06 in a cell about twice as large, at one k-point. In gaps over 2 eV the levels moved by 0.3% of the gap on average, the relaxation energies by 1.5% of their mean and the barriers by 5% of theirs. In narrower gaps those were 1.3%, 7% and 27%, the last mostly in a few cases. Cross-sections typically moved under twofold, but at worst by over 10⁵ (in Ge). By the later, fuller set of those repeats, about one in nine distances between the minima, and one in seven Huang–Rhys factors, moved by 10% or more. Searching 26 crossings in all coordinates changed their barriers by about 20% of their mean, and lowered 5 by over 0.1 eV. In a small cell, VASP's HSE06 repeated 172 sums of the two relaxation energies to 0.3% of their mean in the wider gaps, and to 0.5% in the narrower. In one more it ended in another electronic state, and was 55% higher. A barrier that rests on an extended curve is rough. Searching 61 defects again, with three times the random moves, found a lower state at 7 of their 183 stable charges (4%).", "definitions": "Q is the mass-weighted distance along the straight line from the higher charge's minimum (x = 0) to the lower's (x = 1). A charge's relaxation energy is its energy at the other's structure above its own minimum. Its phonon energy is from the cell's curvature along Q about that minimum, and its Huang–Rhys factor counts the phonons in its relaxation. A barrier on the curves is the least classical energy at which the two states meet, with the carrier at its band's edge. Tunnelling or a crossing off the line can make a real activation energy far lower, and a repulsive centre's field adds to it. Marcus's is (released − λ)²/4λ, for the mean relaxation energy λ, where the two are within twofold. A capture is inverted if it releases more than the final charge's relaxation energy. Light's energies are vertical ones, between the level and that band's edge. They're given where they lie in the gap and both charges keep the carrier on the defect, and don't show that it glows. A width is at half height, for a Gaussian. It takes one vibration along the line for all those in the cell, and so is narrower than they would give wherever soft and stiff ones both take part. A cross-section is for direct capture by many phonons alone, into one final structure, and is the coefficient over √(3kT/m), with the density-of-states mass. It leaves out capture through excited or hydrogen-like states, other vibrations, Auger capture and light, so a real one can be far larger. The carrier is taken to be in its band, though many oxides trap holes by themselves. A host's atom between the sites, with an empty site beside it, has sometimes just swung aside by about 1 Å, with its bonds whole. A small v is a vacancy.", "notes_with_values_in_HSE06_unless_they_name_another_method": ["Some of these results are doubtful; see the notes after them."], "band_gap_eV": {"HSE06": 5.59, "DD-r²SCAN": 6.65, "HISS": 6.62, "r²SCAN": 4.91}, "level_above_valence_band_eV": {"HSE06": 4.94, "DD-r²SCAN": 5.43, "HISS": 5.48, "r²SCAN": 4.34}, "distance_between_the_minima_u½Å": {"HSE06": 2.11, "DD-r²SCAN": 2.2, "HISS": 2.17, "r²SCAN": 2.15}, "longest_move_of_an_atom_Å": {"HSE06": 0.12, "DD-r²SCAN": 0.13, "HISS": 0.13, "r²SCAN": 0.12}, "part_of_each_relaxation_energy_from_ions_beyond_the_cell_eV": 0.2, "states": [{"charge": 1, "net_spin_μB": 0, "structure_in_HSE06": "One Hf lies on a 4-fold site of Al, with 5 N at 2.02 to 2.92 Å.", "relaxation_energy_eV": {"HSE06": 1.05, "DD-r²SCAN": 1.16, "HISS": 1.17, "r²SCAN": 1.08}, "phonon_energy_meV": {"HSE06": 40, "DD-r²SCAN": 41, "HISS": 42, "r²SCAN": 40}, "Huang_Rhys_factor": {"HSE06": 23.0, "DD-r²SCAN": 25.0, "HISS": 25.0, "r²SCAN": 24.0}}, {"charge": 0, "net_spin_μB": 1, "structure_in_HSE06": "One Hf lies on a 4-fold site of Al, with 5 N at 2.03 to 2.94 Å.", "relaxation_energy_eV": {"HSE06": 0.74, "DD-r²SCAN": 0.88, "HISS": 0.84, "r²SCAN": 0.8}, "phonon_energy_meV": {"HSE06": 37, "DD-r²SCAN": 39, "HISS": 40, "r²SCAN": 38}, "Huang_Rhys_factor": {"HSE06": 16.0, "DD-r²SCAN": 19.0, "HISS": 18.0, "r²SCAN": 18.0}}], "electron_capture": {"reaction": "Hf_Al(+1) + e⁻ → Hf_Al(0)", "centre": "attractive", "energy_released_eV": {"HSE06": 0.66, "DD-r²SCAN": 1.22, "HISS": 1.14, "r²SCAN": 0.57}, "barrier_rests_on_an_extended_curve_in": "HSE06, DD-r²SCAN and HISS", "barrier_on_the_curves_eV": {"HSE06": 0.01, "DD-r²SCAN": 0.06, "HISS": 0.02, "r²SCAN": 0.03}, "Marcus's_barrier_eV": {"HSE06": 0.02, "DD-r²SCAN": 0.01, "HISS": 0.0, "r²SCAN": 0.04}, "emitted_light_eV": {"DD-r²SCAN": 0.33, "HISS": 0.3}, "absorbed_light_that_frees_the_carrier_eV": {"HSE06": 1.71, "DD-r²SCAN": 2.38, "HISS": 2.31, "r²SCAN": 1.64}, "direct_multiphonon_cross_section_at_300_K_cm²": {"HSE06": 6.2e-14, "DD-r²SCAN": 2.6e-14, "HISS": 4.8e-14, "r²SCAN": 3.9e-14}, "its_range_among_the_hybrids_in_decades": 0.4, "in_HSE06": {"coupling_eV_per_u½Å": 0.034, "coupling_taken_at": "Hf_Al(0)", "Sommerfeld_factor_at_300_K": 11.0, "coefficient_at_300_K_cm³_per_s": 1.3e-06, "cross_section_cm²": {"150 K": 1.4e-13, "450 K": 3.7e-14}, "its_activation_energy_near_300_K_eV": -0.03}}, "hole_capture": {"reaction": "Hf_Al(0) + h⁺ → Hf_Al(+1)", "centre": "neutral", "energy_released_eV": {"HSE06": 4.94, "DD-r²SCAN": 5.43, "HISS": 5.48, "r²SCAN": 4.34}, "barrier_on_the_curves_eV": {"HSE06": "over 2.5", "DD-r²SCAN": "over 2.5", "HISS": "over 2.5", "r²SCAN": "over 2.5"}, "Marcus's_barrier_eV": {"HSE06": "over 2.5", "DD-r²SCAN": "over 2.5", "HISS": "over 2.5", "r²SCAN": "over 2.5"}, "emitted_light_eV": {"HSE06": 3.89, "DD-r²SCAN": 4.27, "HISS": 4.31, "r²SCAN": 3.26}, "its_width_at_0_K_eV": {"HSE06": 0.57, "DD-r²SCAN": 0.59, "HISS": 0.6, "r²SCAN": 0.57}, "absorbed_light_that_frees_the_carrier_eV": {"DD-r²SCAN": 6.31, "HISS": 6.31}, "doubts_on_the_cross_section": "In HSE06 the capture releases over three times its relaxation energy, where one vibration gives far too little, and other routes usually take over.", "direct_multiphonon_cross_section_at_300_K_cm²": {"HSE06": "under 1e-24", "DD-r²SCAN": "under 1e-24", "HISS": "under 1e-24", "r²SCAN": "under 1e-24"}, "in_HSE06": {"coupling_eV_per_u½Å": 0.0055, "coupling_taken_at": "Hf_Al(0)", "Sommerfeld_factor_at_300_K": 1.0}}, "agreement_between_methods": {"the_level_lies": {"in the gap's upper half": "HSE06, DD-r²SCAN, HISS and r²SCAN"}, "the_lower_barrier_on_the_curves_is": {"the electron's": "HSE06, DD-r²SCAN, HISS and r²SCAN"}, "the_electron's_capture_is": {"not inverted": "HSE06 and r²SCAN", "inverted": "DD-r²SCAN and HISS"}, "the_hole's_capture_is": {"inverted": "HSE06, DD-r²SCAN, HISS and r²SCAN"}, "range_of_λ_among_the_hybrids_as_percent_of_its_mean": 13}, "atoms_in_HSE06": {"orbital_that_takes_the_carrier": "By Löwdin's projections at x = 0.5 and one k-point, which can make like atoms differ, it has 44% on Hf1 (mostly d), 8% on Al2 (mostly p), 8% on Al3 (mostly p) and 6% on N3 (mostly p), and 4% on the half of the atoms that is furthest from the defect.", "bonds_and_near_distances_that_change_most_Å_from_+1_to_0": ["N3–Hf1 2.022 → 2.122", "Al2–N7 1.862 → 1.923", "Al3–N6 1.862 → 1.922", "N4–Hf1 2.043 → 2.101", "N4–Al4 1.915 → 1.873", "Al1–N2 1.912 → 1.873"], "columns": "atom | place at x = 0, in Å from the defect's middle | move to x = 1, in Å | moments at x = 0 and 1, in μB | Bader charges likewise", "nearest_atoms": ["Hf1 | 0.00 0.00 0.00 | 0.00 0.12 0.00 | 0.00 0.35 | 2.39 2.03", "N1 | -1.68 0.97 -0.56 | -0.06 -0.02 -0.07 | 0.00 0.03 | -2.27 -2.34", "N2 | 1.68 0.97 -0.56 | 0.06 -0.02 -0.07 | 0.00 0.03 | -2.27 -2.34", "N3 | 0.00 -1.94 -0.56 | 0.00 0.01 0.03 | 0.00 0.03 | -2.27 -2.34", "N4 | 0.00 0.00 2.04 | 0.00 -0.04 0.05 | 0.00 0.04 | -2.28 -2.33", "Al1 | 1.60 0.93 -2.47 | 0.01 -0.01 -0.03 | 0.00 0.01 | 2.48 2.48", "Al2 | 1.59 2.75 0.08 | -0.08 -0.06 0.03 | 0.00 0.10 | 2.48 2.46", "Al3 | -1.59 2.75 0.08 | 0.08 -0.06 0.03 | 0.00 0.10 | 2.48 2.46", "Al4 | 0.00 -1.83 2.60 | 0.00 -0.01 0.00 | 0.00 0.01 | 2.48 2.48", "N5 | 0.00 3.58 -0.51 | 0.00 0.05 -0.04 | 0.00 0.05 | -2.48 -2.52", "N6 | -3.13 3.62 -0.51 | 0.04 -0.03 0.02 | 0.00 0.00 | -2.48 -2.48", "N7 | 3.13 3.62 -0.51 | -0.04 -0.03 0.02 | 0.00 0.00 | -2.48 -2.48"]}, "curves_in_HSE06": {"columns": "x | Q in u½Å | the cell's energy in eV above its own minimum, of Hf_Al(+1) | of Hf_Al(0). Brackets mark a point that the curve leaves out, as one charge's electrons are changing their state there or before it, and a dash one that wasn't obtained.", "points": ["-1.72 | -3.62 | 2.603 | –", "-1.27 | -2.67 | 1.402 | –", "-0.83 | -1.75 | 0.602 | –", "-0.40 | -0.85 | 0.141 | (0.791)", "0.00 | 0.00 | 0.000 | (0.539)", "0.25 | 0.53 | 0.054 | 0.341", "0.50 | 1.05 | 0.214 | 0.166", "0.75 | 1.58 | 0.480 | 0.044", "1.00 | 2.11 | 0.850 | 0.000", "1.45 | 3.06 | 1.779 | 0.161", "1.86 | 3.92 | 2.921 | 0.613", "2.29 | 4.82 | 4.385 | 1.409", "2.73 | 5.75 | 6.208 | 2.607"]}, "host_crystal": {"primitive_cell_Å": ["3.1071 0.0000 0.0000", "-1.5536 2.6908 0.0000", "0.0000 0.0000 4.9789"], "supercell_matrix": [[-4, 0, 0], [1, -2, 2], [2, 5, 0]], "nearest_image_Å": 12.4, "means_over_directions_in_r²SCAN": {"optical_permittivity": 4.24, "static_permittivity": 8.23, "mean_longitudinal_optical_phonon_meV": 113}, "masses_of_one_band_and_valley_in_HSE06": {"electron": {"density_of_states": 0.3, "harmonic_mean": 0.3}, "hole": {"density_of_states": 1.6, "harmonic_mean": 0.64}}}, "notes_on_the_results": {"notes_with_values_in_HSE06_unless_they_name_another_method": ["In HSE06 and HISS the carrier changes its orbital on the defect between the minima. The curves keep to one orbital, so barriers beyond that change are less sure."]}, "run_times": ["HSE06 relaxation and search for lower electronic states in our DFT code, 3 runs (160 atoms): 19 to 21 s each on one H100.", "HSE06 in our DFT code: both charges' relaxations, the points of both curves, and the searches for lower electronic states (160 atoms): 154 s on one H100.", "HSE06 relaxation of the perfect supercell, and band edges in the primitive cell, in our DFT code (160 atoms): 16 s on one H200.", "HSE06 electron–phonon couplings with the band edges in our DFT code (160 atoms): 115 s on one H100.", "DD-r²SCAN in our DFT code: both charges' relaxations, the points of both curves, and the searches for lower electronic states (160 atoms): 170 s on one H100.", "DD-r²SCAN relaxation of the perfect supercell, and band edges in the primitive cell, in our DFT code (160 atoms): 17 s on one H200.", "HISS in our DFT code: both charges' relaxations, the points of both curves, and the searches for lower electronic states (160 atoms): 259 s on one H100.", "HISS relaxation of the perfect supercell, and band edges in the primitive cell, in our DFT code (160 atoms): 34 s on one H200.", "r²SCAN in our DFT code: both charges' relaxations, the points of both curves, and the searches for lower electronic states (160 atoms): 459 s on 32 vCPUs (Intel Xeon 6975P-C).", "r²SCAN relaxation of the perfect supercell, and band edges in the primitive cell, in our DFT code (160 atoms): 12 s on one H200."]}